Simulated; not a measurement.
{"formula": "Na14Mn2O9", "space_group": "P-3", "property": "barrier to an ion's migration", "of": {"ion": "Na", "charge": 1, "mechanism": "vacancy", "path": "the easiest that leads in all three directions"}, "method": {"name": "r²SCAN+U (U = 1.7 eV on Mn) in a supercell, on paths from nudged elastic bands in the learned potential PET-OMat", "program": "The DFT code, with UPET 0.3.1 and ASE 3.30 for the paths", "known_error": "For vacancies of singly charged cations in eleven crystals in our tests, plain r²SCAN missed measured barriers by 0.1 eV on average, and at worst by 0.3 eV; none of those tests was on a magnet."}, "notes": ["The barrier is the least energy, above the lowest form of one isolated vacancy, at which the hops that were found join into one network in three directions. The energy to make the vacancy, its binding to other defects, and zero-point motion are left out.", "The supercell has 75 atoms and repeats every 11.4 Å, with the crystal's lattice held. The vacancy is made by removing Na⁺, against a uniform background charge, so no polaron goes with it.", "The potential's own figures and the size corrections come from structures that the learned potential PET-OMat relaxed and DFT didn't. The potential was trained on PBE, and has no notion of charge.", "Each energy has its own size correction, for the strain between the defect and its periodic copies, which the potential finds in a cell of 300 atoms.", "An element's sites are numbered in the order in which the structure lists them.", "The search follows a limited number of forms and hops, and can miss a lower path.", "Fixed settings of the search for hops, unless a run says otherwise: BFGS relaxes the defect's forms to 0.015 eV/Å or for 150 steps, whichever comes first. Each hop is first relaxed halfway along, in up to 5 of the roomiest ways past the atoms in between. Only hops that may bear on a barrier, and a few more, get a band, by one of those ways. Another way gets one only if its middle lies below that band's top, so a lower way can be missed. A band starts with 5 to 9 images between its ends, and has springs of 1 eV/Å² and the improved tangent. FIRE moves it to 0.3 eV/Å or for 25 steps, and then, with its top image climbing and looser limits for the others, to 0.04 eV/Å or for 80 steps. A band that passes a resting place is split there. A top image that hasn't settled is then moved on its own, by BFGS. A hop is given up if its ends relax to other places, if over 0.12 eV/Å is left on its top image, or if an atom jumps over 2.2 Å between images. In a larger cell BFGS relaxes each form and saddle to 0.01 eV/Å or for 110 steps, with a saddle kept from moving along its unstable mode, or along its band if none is found. It counts as lost there if its fastest atom's distance to one of its 4 nearest neighbours changes by over 0.3 Å. Any band still running 120 minutes into the search is stopped, and so is any relaxation at 180 minutes.", "Fixed settings of the denser bands in PET-OMat: up to 12 hops that still have no saddle, and may decide the easiest path or the barrier that was asked for, get such bands from two starts, and keep the lower. Those have 7 to 35 images between their ends, whatever number the run has set, and springs of 5 eV/Å². FIRE moves them whole for up to 250 steps, and only then do their top images climb, by BFGS. They are given up 220 minutes into the search, and in this potential the search's other two limits on time are 180 minutes longer than usual.", "Fixed settings of DFT's correction of a hop: it takes up to 10 quasi-Newton steps, which start from the potential's force constants and move no atom over 0.2 Å. They end once the next is predicted to change the energy by under 0.02 eV, or 0.06 after the last that is allowed, and that change is added. A saddle whose first forces reach 0.15 eV/Å (rms) is also tested by a step off it, if any step is left.", "The remaining notes are on the crystal's structure and ground state.", "In our tests on oxides of divalent Mn or Ni, the gap in r²SCAN with a U was mostly too narrow, by up to 1.8 eV.", "r²SCAN+U can choose the wrong magnetic order, or give one to a crystal that really has none."], "caution": "Some of these results are doubtful; see the notes after them.", "values": {"barrier_in_all_three_directions_eV": 0.72, "hops_calculated_in_DFT": [{"between": "Na2 and Na2", "length_Å": 2.75, "saddle_above_the_lowest_form_eV": 0.58}, {"between": "Na2 and Na2", "length_Å": 2.83, "saddle_above_the_lowest_form_eV": 0.69}, {"between": "Na3 and Na3", "length_Å": 3.21, "direction": "in the ab plane", "saddle_above_the_lowest_form_eV": 0.71}, {"between": "Na3 and Na3", "length_Å": 2.79, "saddle_above_the_lowest_form_eV": 0.72}, {"between": "Na3 and Na3", "length_Å": 2.86, "saddle_above_the_lowest_form_eV": 0.8}], "neighbours_of_the_moving_ion": {"at_the_limiting_saddle": "2 O at 2.15 Å and 2 Mn at 2.93 Å", "nearest_other_atom_there": "Na at 2.73 Å", "nearest_O_there_had_they_not_moved": "1.90 Å", "nearest_O_when_it_is_on_its_lattice_site": "4 at 2.30 to 2.41 Å"}, "size_correction_in_the_barrier_eV": 0.0, "by_the_learned_potential_alone": {"barrier_in_all_three_directions_eV": 0.74, "energies_along_the_limiting_hop_without_size_correction_eV": [0.37, 0.47, 0.65, 0.74, 0.66, 0.48, 0.37], "limiting_hop_bows_by_Å": 0.0}}, "structure": {"cell": {"a": 6.625, "c": 9.287}, "sites": [["Na", "2c", 0, 0, 0.2522], ["Na", "6g", 0.0398, 0.36, 0.0912], ["Na", "6g", 0.0663, 0.6901, 0.4088], ["Mn", "2d", "1/3", "2/3", 0.7379], ["O", "1a", 0, 0, 0], ["O", "2d", "1/3", "2/3", 0.9615], ["O", "6g", 0.0525, 0.6953, 0.6625]], "relaxed_in": "r²SCAN+U (U = 1.7 eV on Mn)", "starting_structure": "a measured one from the Crystallography Open Database"}, "ground_state": {"method": "r²SCAN+U", "program": "dft", "energy_above_hull_meV_per_atom": 0, "magnetic_order": "ferromagnetic"}, "notes_on_the_results": {"notes": ["As the potential relaxes it, without DFT, the vacancy is lowest at Na1. It is 0.36 eV higher at Na2 and 0.38 eV higher at Na3.", "The path also needs 2 other kinds of hop, with lower saddles, which this calculation left to the potential.", "The supercell's net moment is 30.0 μB with the vacancy at rest, and 30.0 at the saddle. Each was started from one pattern of spins, and other states of the spins or orbitals, which weren't searched, could shift the barrier.", "On the potential's vacancy and saddle, r²SCAN+U found forces of 0.09 eV/Å (rms). Relaxing them in r²SCAN+U moved atoms by up to 0.03 Å. That took 1 step for the vacancy and 1 step for the saddle.", "Of 14 candidate hops, the potential has a finished band for 9. With no correction for the cell's size, it has the limiting hop's top at 0.74 eV. The lowest hops that this calculation left to the potential are one from Na1 to Na2, of 2.71 Å, with its top at 0.39 eV; one from Na1 to Na3, of 2.72 Å, at 0.46 eV; one from Na2 to Na2, of 3.45 Å along ⟨1 −1 0⟩, at 0.73 eV. Those with no finished band include one from Na2 to Na3, of 3.62 Å along ⟨101⟩, whose roughly relaxed middle lies at 0.84 eV.", "The easiest path, which crosses the crystal in the ab plane, takes 0.58 eV, by a calculation that rests partly on structures which only the potential relaxed.", "To the potential this lattice is squeezed, with a mean pressure of 2.7 GPa, which can shift its own values. PET-OMat learned the oxides and fluorides of Mn with a Hubbard U. PET-OMat takes no spins as input, and learned mostly from parallel ones.", "In the supercell the potential has 0.59 eV for the saddle that limits its own easiest path, and on the same structures, with no atom moved, a second potential, MACE-MPA-0, has 0.58 eV."]}, "run_times": {"this_property": ["The learned potential PET-OMat, relaxations and nudged elastic bands for a vacancy's hops, then single points of the smaller cell in MACE-MPA-0 (74 atoms, at least 9 paths, minima and saddles relaxed again with 299 atoms): 2.9 min on 16 vCPUs (Intel Xeon).", "The learned potential PET-OMat, finite-difference Hessian to precondition DFT's steps, 6 runs (74 atoms): 33 to 45 s each on 4 vCPUs (Intel Xeon), summing to 3.9 min.", "r²SCAN+U single point, 12 runs (74 atoms, 1 k-point, spin-polarised, charged cell): 41 s to 2.0 min each on 4 vCPUs (Intel Xeon), summing to 11 min.", "Together these used 1.8 vCPU-hours."]}}